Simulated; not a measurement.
{"formula": "TiSi", "space_group": "Pnma", "property": "dilute substitutional solute", "of": {"solute": "La"}, "method": {"name": "r²SCAN supercell, relaxed in a fixed cell and corrected for its strain", "program": "dft", "known_error": "In pure non-magnetic metals, plain r²SCAN missed 22 measured heats of solution by 0.13 eV on average and up to 0.5, 32 changes of volume by 0.6 Å³ and up to 3.8, with transition metals' the worst, and 18 bindings with a vacancy by 0.07 eV and up to 0.2, and all three heats at saturation were 0.3 to 0.7 eV too high; no compound was checked."}, "notes": ["One atom of La took the place of one of Ti or Si in a supercell of 64 atoms that repeats every 10.0 Å, and the atoms were relaxed in the fixed cell. Each of two unlike sites was calculated.", "No site between the atoms was calculated. Each relaxation kept its starting symmetry, so a lower form with less would have been missed. Zero-point motion and the entropy of vibrations are left out."], "caution": "Some of these results are doubtful; see the notes after them.", "values": {"replaces": "Ti", "heat_of_solution_from_its_element_eV": 1.8, "chemical_potential_of_the_replaced_atom_for_that_heat_from_its_element_eV": -1.54, "heat_of_solution_at_saturation_eV": 3.38, "change_of_volume_Å3_per_solute_atom": 21.8}, "structure": {"cell": {"a": 6.508, "b": 3.631, "c": 4.99}, "sites": [["Ti", "4c", 0.1759, 0.25, 0.1284], ["Si", "4c", 0.044, 0.25, 0.6448]], "relaxed_in": "r²SCAN", "starting_structure": "a calculated one from the Materials Project"}, "ground_state": {"method": "r²SCAN", "program": "dft", "energy_above_hull_meV_per_atom": 0, "magnetic_order": "none"}, "notes_on_the_results": {"notes": ["Its heat of solution on Ti is 1.80 eV, counted from double hcp La (space group P6_3/mmc). That is for the growth of the host that favours the solute most, with a chemical potential, counted from the element at 0 K, of −1.54 eV for Ti, in equilibrium with solid TiSi₂ from the Materials Project. It would be 4.54 eV on Si, in the growth that favours each. At saturation the heat on Ti is 3.38 eV, with chemical potentials, counted from the elements at 0 K, of −1.04 eV for La and −1.01 eV for Ti, in equilibrium with solid Ti₅Si₄ from the Materials Project and solid La₃Si₄ from Alexandria. The higher that is, the less dissolves.", "Relaxing moves the nearest atoms: 7 Si by 0.14 Å outwards on average. By the cell's stress and the host's bulk modulus, each atom of La would swell the crystal by 21.8 Å³, or 148% of a mean atom's volume. For the fixed cell's strain, 0.16 eV has been taken off its energy there. For so large a misfit, larger cells changed the heats by up to 0.2 eV in our tests. No moment was put on the solute."]}, "run_times": {"this_property": ["Choice of a supercell: 2 s on 16 vCPUs (Intel Xeon).", "r²SCAN single point, 3 runs (8 atoms, 1,152 k-points): 18 to 19 s each on 4 vCPUs (AMD EPYC), summing to 55 s.", "r²SCAN single point, 4 runs (64 atoms): from 76 s (3×3×3 k-mesh, spin-polarised) to 2.5 min (144 k-points) on 16 vCPUs, summing to 7.4 min.", "r²SCAN relaxation in a fixed cell, 4 runs (64 atoms, 3×3×3 k-mesh): from 50 s (4 steps) to 1.7 min (9 steps) on 16 vCPUs, summing to 4.8 min.", "Together these used 3.3 vCPU-hours.", "Its runs, timed or not, include those on the perfect crystal, but not any shared ones behind its elements' energies and its competing phases."]}}